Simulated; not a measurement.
{"formula": "TbErAg2Se4", "space_group": "Cmm2", "property": "point defect", "of": {"defect": "Ag on Tb's site"}, "method": {"name": "HSE06 supercell at one k-point, with the atoms held where r²SCAN left them after a search in PBEsol, and corrected for its size", "program": "VASP 6.6.1, with our DFT code for the band gap and the permittivities, and pydefect 0.10.1 for the correction"}, "notes": ["Charges from +2 to −4 were calculated, in a supercell of 48 atoms whose images lie 9.6 Å apart. There, at one mean-value k-point, away from Γ, VASP relaxed 25 defect structures with PBEsol, and then, with r²SCAN, the best at each charge that the defect held. A relaxation stops, often at its first step in the second functional, once it is predicted to gain under 4 meV more in the first or 8 meV in the second, and that gain is counted. One that runs out of steps may have up to 50 meV left. The size correction (after Kumagai and Oba) uses a static permittivity of 17.3 to 17.9 by axis.", "Where Ag has a partly filled d or f shell, its levels are less sure, since its structures and spins come from semilocal functionals, and a hybrid too can misplace such a shell.", "Only the nearest neighbours are listed, so longer bonds may be left out.", "The remaining notes are on the crystal's structure and ground state.", "Tb and Er are calculated as trivalent, with their 4f electrons held in the core, so those moments and levels are left out. Their PAW files are pslibrary's, regenerated with an added f projector that was set by agreement with VASP.", "r²SCAN puts Cu's and Ag's filled d levels too high, so such a compound's gap is typically 0.6 to 1.1 eV too narrow, and can close."], "caution": "Some of these results are doubtful; see the notes after them.", "structure": {"cell": {"a": 9.553, "b": 9.552, "c": 4.262}, "sites": [["Ag", "4c", 0.25, 0.25, 0], ["Tb", "2a", 0, 0, 0.2108], ["Er", "2b", 0, 0.5, 0.7845], ["Se", "4d", 0.204, 0, 0.7191], ["Se", "4e", 0, 0.3005, 0.2757]], "relaxed_in": "r²SCAN", "starting_structure": "a calculated one from the Open Quantum Materials Database"}, "values": {"host_band_gap_eV": 1.82, "stable_charges": [0, -1, -2], "further_charges_may_be_stable": true, "transition_levels": [{"charges": "0/-1", "above_valence_band_eV": null, "below_conduction_band_eV": null}, {"charges": "-1/-2", "above_valence_band_eV": null, "below_conduction_band_eV": null}]}, "ground_state": {"method": "r²SCAN", "program": "our DFT code", "energy_above_hull_meV_per_atom": 0, "magnetic_order_without_4f_moments": "none"}, "notes_on_the_results": {"notes": ["VASP then ran HSE06 on three of the defect's structures and on the perfect cell, with the atoms held. Those are the states that were stable in r²SCAN or might become so, with any other spin that lay lowest in PBEsol but that neither of the two could hold, and the hybrid hasn't tested any other charge. The valence-band top is the perfect cell's highest level, moved by r²SCAN's step from its k-point to the true top, and the gap of 1.8 eV is HSE06's by our DFT code. The 4f electrons of Tb and Er are held in the core, so any band edge, level or trapping that they would bring is left out.", "A carrier is widely spread in the hybrid. In so small a cell its exchange with itself and the size correction then make its level too deep, so that isn't settled. In our tests such acceptors came out 0.15 to 0.35 eV deeper than measured.", "As the Fermi level rises through the gap, the defect's charge goes from 0 to −1, then −2. (0/−1) isn't settled: at a charge of 0, a further hole may well be held like the one before it, but this method can't show by how much. (−1/−2) isn't settled, and came out 0.18 eV above the valence-band top and 1.64 eV below the conduction-band bottom. It isn't known whether the defect can turn positive.", "Counting from the valence-band top, the study from r²SCAN's energies, in the same gap, has (0/−1) shallow, about 0.024 eV from the valence-band top by a hydrogen-like model; (−1/−2) shallow, about 0.098 eV from the valence-band top by a hydrogen-like model.", "At a charge of −2, it has 6 Se at 2.89 to 2.97 Å and 4 Ag at 3.36 to 3.47 Å, where Tb had 6 Se at 2.86 to 2.91 Å and 4 Ag at 3.49 Å. At a charge of −1, with one unpaired electron and 47% of the atoms' spin on three Se and one Ag, it has 6 Se at 2.86 to 2.92 Å and 3 Ag at 3.40 to 3.46 Å, where Tb had 6 Se at 2.86 to 2.91 Å and 3 Ag at 3.49 Å.", "At a charge of −1 a carrier has a wide orbital, which in so small a cell gains up to 0.11 eV too much by exchange with itself, so it may be bound that much less.", "These further numbers aren't settled. By HSE06's own states, at 0, −1 and −2, (0/−1) lies 0.08 eV inside the valence band. The energy of so spread a hole depends on the cell. At its one k-point, the perfect crystal's highest filled level lies 0.31 eV below the valence-band top, and the hole gains up to 0.11 eV by exchange with itself."], "on_the_method": {"known_error": "This sort of defect wasn't checked systematically, but donors' levels deeper than 0.1 eV were 0.3 eV from measured ones on average, and anion vacancies' 0.5 eV."}}, "run_times": {"this_property": ["Our DFT code, r²SCAN single point (8 atoms, 48 k-points): 22 s on 4 vCPUs (Intel Xeon).", "Our DFT code, HSE06 single point with band energies (8 atoms, 105 k-points, bands at 3 k-points): 94 s on 16 vCPUs (AMD EPYC).", "Our DFT code, r²SCAN single point with band energies (8 atoms, 108 k-points, bands at 4 k-points): 29 s on 4 vCPUs (Intel Xeon).", "Our DFT code, r²SCAN DFPT Γ-point phonons, permittivity and Born charges with their ground state (8 atoms, 128 k-points, 1,024-point k-mesh for the field's response in a reduced basis): 8.3 min on 16 vCPUs (Intel Xeon).", "pydefect, finite-size charge corrections, 28 runs: 2 to 3 s each on 4 vCPUs, summing to 57 s.", "Its runs, timed or not, include those on the perfect crystal, and the semilocal search for the defect's structures."]}}